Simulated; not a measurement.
{"formula": "Sc4CoPd3", "space_group": "P4/mmm", "property": "magnetic ground state among collinear orders", "method": {"name": "r²SCAN", "program": "dft", "known_error": "On metals of V to Ni other than oxides and halides in our tests, it told rightly whether a magnet has a net moment or is an antiferromagnet in 82 of 96, made strong magnets' net moments 14% too large on average, and gave moments to 13 of 22 that have no magnetic order. Its competing phases and elements may have used one too. Put on one zero, their energies agreed within 0.13 meV per atom in nine of ten, but about one magnetic run in fifty ended in another state."}, "notes": ["The moments are spins alone, and a site's is that within a sphere whose radius is about 0.4 of its atom's shortest bond.", "A label such as Sc1 counts that element's sites, in the structure's order.", "r²SCAN puts the magnetic metals Cr, Fe and Co too low in energy beside many of their compounds, so one that has been made can seem unstable, most of all where that element is among its competing phases.", "Plain r²SCAN's moments in the antiferromagnetic metals that we tested were about right where the measured ones are large, but 1 to 2 μB too high where those are about 2 μB or less. Plain r²SCAN also gives moments, small or large, to many metals that have no magnetic order."], "caution": "Some of these results are doubtful; see the notes after them.", "values": {"magnetic_order": "antiferromagnetic", "kind_of_order_is_decided_in_this_method": true, "net_moment_μB_per_formula_unit": 0.0, "site_moments_μB": {"Sc1": [0.17, -0.17], "Co": [1.47, -1.47], "Pd2": [0.04, -0.04]}, "list_of_orders": [{"order": "the ground state's order (spins opposed in none of the Co–Co pairs at 3.28 Å, none at 4.64 Å and all at 12.88 Å)", "energy_meV_per_magnetic_atom": -24}, {"order": "parallel spins", "energy_meV_per_magnetic_atom": 0}, {"order": "spins opposed in half of the Co–Co pairs at 3.28 Å, all at 4.64 Å and all at 12.88 Å", "energy_meV_per_magnetic_atom": 55}, {"order": "spins opposed in half of the Co–Co pairs at 3.28 Å, all at 4.64 Å and none at 12.88 Å", "energy_meV_per_magnetic_atom": 101}, {"order": "spins opposed in all of the Co–Co pairs at 3.28 Å, none at 4.64 Å and all at 12.88 Å", "energy_meV_per_magnetic_atom": 154}]}, "structure": {"cell": {"a": 3.265, "c": 13.005}, "sites": [["Sc", "2g", 0, 0, 0.1166], ["Sc", "2g", 0, 0, 0.3723], ["Co", "1c", 0.5, 0.5, 0], ["Pd", "1d", 0.5, 0.5, 0.5], ["Pd", "2h", 0.5, 0.5, 0.2487]], "relaxed_in": "r²SCAN", "starting_structure": "a calculated one from the Alexandria database"}, "ground_state": {"method": "r²SCAN", "program": "dft", "energy_above_hull_meV_per_atom": 7}, "notes_on_the_results": {"notes": ["By their coarse meshes of k-points, the list's energies can be several meV off.", "Spins are parallel out to 11.77 Å, and opposed in all of the Co–Co pairs at 13.01 Å and in none at 13.06 Å. The spins form alternating (001) layers, 13.0 Å apart.", "This is the lowest state found from eight collinear starts. The list's distances and energies, per Co, are from rougher runs with fewer k-points, on the structure relaxed from parallel spins. With the two compared states relaxed and with the full k-points, this state lies 33 meV per Co below parallel spins. The list leaves out further states, from +117 up."]}}